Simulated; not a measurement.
{"formula": "Rb2Cd3Cl8", "space_group": "C2/m", "property": "band gap", "method": {"name": "HSE06, without phonons or spin–orbit coupling, but for the values that name the coupling", "program": "dft"}, "notes": ["Coordinates of k are in the reciprocal axes of the conventional cell."], "structure": {"cell": {"a": 15.538, "b": 7.809, "c": 6.774, "beta": 107.77}, "sites": [["Rb", "4i", 0.2641, 0, 0.8301], ["Cd", "2a", 0, 0, 0], ["Cd", "4h", 0, 0.2595, 0.5], ["Cl", "4i", 0.0979, 0, 0.4015], ["Cl", "4i", 0.3909, 0, 0.5401], ["Cl", "8j", 0.0963, 0.2323, 0.8898]], "relaxed_in": "r²SCAN+rVV10", "starting_structure": "a calculated one from the Open Quantum Materials Database"}, "values": {"band_gap_eV": 5.05, "gap_type": "indirect", "valence_top_at": "zone-boundary point k = (0, 0, 0.5)", "conduction_bottom_at": "Γ", "least_direct_gap_eV": 5.13, "least_direct_gap_at": "Γ", "band_gap_with_spin_orbit_eV": 5.04}, "ground_state": {"method": "r²SCAN+rVV10", "program": "dft", "energy_above_hull_meV_per_atom": 34, "band_gap_eV": 4.26, "magnetic_order": "none"}, "notes_on_the_results": {"notes": ["The gap with spin–orbit coupling is HSE06's, less the 0.01 eV that the coupling takes from the gap in r²SCAN on this structure."], "on_the_method": {"known_error": "In our tests on ten ionic halides to which it gave 4 to 6 eV, HSE06 was 1.1 to 2.6 eV narrower than the measured band gap."}}, "run_times": {"this_property": ["HSE06 single point with band energies (13 atoms, 16 k-points, bands at 4 k-points): 21 s on 16 vCPUs (Intel Xeon).", "r²SCAN single point (13 atoms, 30 k-points): 12 s on 4 vCPUs (Intel Xeon).", "r²SCAN single point (13 atoms, 120 k-points): 14 s on 16 vCPUs (Intel Xeon).", "r²SCAN single point with band energies (13 atoms, 30 k-points, bands at 79 k-points): 24 s on 16 vCPUs (Intel Xeon).", "r²SCAN single point with band energies (13 atoms, 30 k-points, bands at 26 k-points): 19 s on 4 vCPUs (Intel Xeon).", "r²SCAN+SOC single point with band energies (13 atoms, 30 k-points, with a search for the band edges over many further k-points): 23 s on 16 vCPUs (Intel Xeon).", "Together these used 24 vCPU-minutes.", "Of these, the runs added for a study of the band edges with spin–orbit coupling (methods run: r²SCAN, r²SCAN+SOC) used 18 vCPU-minutes.", "A calculation may also rest on runs that weren't added for it."]}}